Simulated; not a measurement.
{"formula": "SrRh2Cu4", "space_group": "I4/mmm", "property": "magnetocrystalline anisotropy and orbital moments", "method": {"name": "r²SCAN with spin–orbit coupling, in the projected form, by second variation, summed by tetrahedra", "program": "dft", "known_error": "On 20 ferromagnetic metals in our tests, given their measured structures and orders, it had the measured easy direction for 16 and the anisotropy constant within a factor of two for 10, but another order can reverse its sign. r²SCAN has no unique form for spins that can tilt. On 60 random magnets with small cells, in the DFT code but with smearing, older PAW data and coarser k-meshes, the spin–orbit part in its multicollinear form, which we trust less, differed from the projected form's by a median of 21%, and had the other sign for 6. In the projected form, second variation came within 10% of self-consistent runs for 56 of the 58 of those that had both."}, "notes": ["The anisotropy is for 0 K, and includes the dipolar energy. We haven't tested the orbital moments against measurements.", "The remaining notes are on the crystal's structure and ground state.", "r²SCAN can give a metal moments that are too large, or that the real one lacks, and can choose the wrong order."], "caution": "The crystal's structure or ground state is in some doubt; see the notes after the results.", "values": {"anisotropy_constant_MJ_per_m3": -4.82, "anisotropy_energy_meV_per_magnetic_atom": -1.6, "easy_plane_at_right_angles_to": "c", "direction_is_clear_of_the_k_point_error": true, "spin_magnetisation_T": 0.13, "orbital_moments_μB": {"spins along c": {"Rh": 0.035}, "spins along a": {"Rh": 0.071}}}, "structure": {"cell": {"a": 6.45, "c": 5.114}, "sites": [["Sr", "2a", 0, 0, 0], ["Rh", "4d", 0, 0.5, 0.25], ["Cu", "8h", 0.3075, 0.3075, 0]], "relaxed_in": "r²SCAN", "starting_structure": "a calculated one from the Alexandria database"}, "ground_state": {"method": "r²SCAN", "program": "dft", "energy_above_hull_meV_per_atom": 86, "magnetic_order": "ferromagnetic"}, "notes_on_the_results": {"notes": ["Spin–orbit coupling is added to the collinear state by second variation. In r²SCAN the spin moments within atomic spheres are Rh 0.59 μB.", "The spins lie in the plane at right angles to c. Along c they cost 1.60 meV per magnetic atom more, so K = −4.82 MJ/m³, to within about 0.12 from the k-points and how they are summed.", "In meV per magnetic atom, the energy along a less that along c is made of −1.60 from spin–orbit coupling in second variation with smearing, −0.01 from removing the smearing and +0.00 from the dipolar fields between the atoms (without a sample's shape). Half the change in each element's spin–orbit energy is Sr +0.00, Rh −1.56, Cu +0.00. That splits what two elements cause together equally between them, and would add up to the first part if second order were exact.", "Orbital moments are means over a site's atoms, projected on orthogonalised (Löwdin) atomic orbitals, in second variation, and positive where parallel to the atom's spin.", "The anisotropy field 2|K|/M would be 90.9 T, but no field, magnetic hardness or energy product is given as a value where μ₀M is under 0.2 T.", "The dipolar part is summed over the spin density of the run without spin–orbit coupling. It leaves out each atom's field on itself, taking an atom to be all the points that lie nearest to it.", "In its projected form, r²SCAN sees the spin density only along the direction that is being tested, so a tilt of the spins away from that direction has no exchange field.", "The finest k-mesh has 2,880 points. The directions' energies are summed on it by tetrahedra, which have no smearing but converge more slowly with the k-mesh. The density, the spin and orbital moments and the elements' shares have a Gaussian smearing of 0.1 eV. The PAW data and the cutoff, of 495 eV, are the defaults of the DFT code.", "The remaining notes are on the crystal's structure and ground state.", "The ground state leaves out spin–orbit coupling, which is strong on Rh, and can change or remove the moments, and with them the order and any gap."]}, "run_times": {"this_property": ["r²SCAN single point (7 atoms, 360 k-points, spin-polarised): 15 s on 4 vCPUs (Intel Xeon).", "NumPy and SciPy, dipolar sum over the spin density: 4 s on 4 vCPUs (Intel Xeon).", "r²SCAN single point with force-theorem magnetic anisotropy, continued from the converged state (7 atoms, 360 k-points, 2,880-point k-mesh for the non-self-consistent bands, spin-polarised): 2.2 min on 4 vCPUs (Intel Xeon).", "Together these used 9.9 vCPU-minutes."]}}